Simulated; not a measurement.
{"formula": "VNi6Pd", "space_group": "P4/mmm", "property": "magnetic ground state among collinear orders", "method": {"name": "r²SCAN", "program": "dft", "known_error": "On metals of V to Ni other than oxides and halides in our tests, it told rightly whether a magnet has a net moment or is an antiferromagnet in 82 of 96, made strong magnets' net moments 14% too large on average, and gave moments to 13 of 22 that have no magnetic order. Its competing phases and elements may have used any of our builds. Put on one zero, their energies agreed within 0.13 meV per atom in nine of ten, but about one magnetic run in fifty ended in another state."}, "notes": ["The moments are spins alone, and a site's is that within a sphere whose radius is about 0.4 of its atom's shortest bond.", "A label such as Ni1 counts that element's sites, in the structure's order.", "Moments that are too large can reverse the polarisation's sign, as they do in iron.", "In our tests r²SCAN made most magnetic metals' net moments too large, a few by over half. A weak moment can be several times too large, and even a large one may not be real."], "caution": "Some of these results are doubtful; see the notes after them.", "structure": {"cell": {"a": 5.084, "c": 3.485}, "sites": [["V", "1a", 0, 0, 0], ["Ni", "2f", 0, 0.5, 0], ["Ni", "4k", 0.241, 0.241, 0.5], ["Pd", "1c", 0.5, 0.5, 0]], "relaxed_in": "r²SCAN", "starting_structure": "a calculated one from the Alexandria database"}, "values": {"magnetic_order": "ferrimagnetic", "kind_of_order_is_decided_in_this_method": false, "net_moment_μB_per_formula_unit": 1.2, "magnetisation_T": 0.15, "site_moments_μB": {"V": -0.44, "Ni1": 0.34, "Ni2": 0.28, "Pd": 0.1}, "spin_polarisation_at_fermi_level_percent": -58, "list_of_orders": [{"order": "the ground state's order (spins opposed in all of the Ni2–V pairs at 2.46 Å and none of the Ni2–Ni2 pairs at 3.47 Å)", "energy_meV_per_magnetic_atom": 0}, {"order": "spins opposed in all of the Ni2–Ni2 pairs at 3.47 Å (no moment on V and 0.2 μB on only 1/3 of the Ni)", "energy_meV_per_magnetic_atom": 3.0}, {"order": "no moments", "energy_meV_per_magnetic_atom": 4.3}]}, "ground_state": {"method": "r²SCAN", "program": "dft", "energy_above_hull_meV_per_atom": 60}, "notes_on_the_results": {"notes": ["By their coarse meshes of k-points, the list's energies can be several meV off.", "The polarisation is averaged over about 0.1 eV, and is negative since it favours the minority spin.", "The magnetic order is undecided, since the lowest states are too close to rank with confidence. One of them has opposed spins and no net moment, and the values are for another. Spins are opposed in all of the Ni2–V pairs at 2.46 Å and in none of the Ni1–Ni2 pairs at 2.50 Å. DFT often gives a metal weak moments that the real one lacks, so this one's may not be real.", "This is the lowest state found from 30 collinear starts. The list's distances and energies, per V or Ni atom, are from rougher runs with fewer k-points, on the structure relaxed from parallel spins. Some spins of a parallel start turned over by themselves, so there is no relaxed parallel state to compare with."]}}